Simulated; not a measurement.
{"formula": "Ir2Zn2B", "space_group": "Cmcm", "property": "electric field gradients and quadrupole couplings", "method": {"name": "r²SCAN", "program": "dft", "known_error": "These runs use's own PAW data, which differ from the ground state's."}, "notes": ["The gradients are for atoms at rest. Vzz is the tensor's principal value of largest size. A coupling is the size of eQVzz/h, for the isotope's tabulated quadrupole moment Q (Stone, IAEA, INDC(NDS)-0833, 2021). A site's number counts its element's sites in the structure's order.", "Spin–orbit coupling is left out, which can move the gradients at and beside Ir. In our tests it moved some heavy elements' by next to nothing, and Bi's in Bi₂Se₃ by over half."], "caution": "Some of these results are doubtful; see the notes after them.", "structure": {"cell": {"a": 2.818, "b": 26.475, "c": 10.176}, "sites": [["Ir", "4c", 0, 0.3283, 0.25], ["Ir", "4c", 0, 0.5197, 0.25], ["Ir", "8f", 0, 0.3312, 0.5315], ["Ir", "8f", 0, 0.4254, 0.1088], ["Zn", "4a", 0, 0, 0], ["Zn", "4c", 0, 0.18, 0.25], ["Zn", "8f", 0, 0.0887, 0.1193], ["Zn", "8f", 0, 0.239, 0.6105], ["B", "4c", 0, 0.9595, 0.25], ["B", "8f", 0, 0.1388, 0.6054]], "relaxed_in": "r²SCAN", "starting_structure": "a measured one from the Crystallography Open Database"}, "values": {"sites": {"Ir1": {"Vzz_1e21_V_per_m2": -10.4, "asymmetry": 0.08, "Vzz_axis": "along a", "isotope": "191Ir", "quadrupole_coupling_size_MHz": 206, "highest_NQR_line_MHz": 103}, "Ir2": {"Vzz_1e21_V_per_m2": -23.5, "asymmetry": 0.98, "isotope": "191Ir", "quadrupole_coupling_size_MHz": 464, "highest_NQR_line_MHz": 267}, "Ir3": {"Vzz_1e21_V_per_m2": -16.6, "asymmetry": 0.77, "Vzz_axis": "along a", "isotope": "191Ir", "quadrupole_coupling_size_MHz": 327, "highest_NQR_line_MHz": 179}, "Ir4": {"Vzz_1e21_V_per_m2": -9.65, "asymmetry": 0.63, "Vzz_axis": "along a", "isotope": "191Ir", "quadrupole_coupling_size_MHz": 190, "highest_NQR_line_MHz": 101}, "Zn1": {"Vzz_1e21_V_per_m2": -5.71, "asymmetry": 0.55, "isotope": "67Zn", "quadrupole_coupling_size_MHz": 16.8, "highest_NQR_line_MHz": 4.8}, "Zn2": {"Vzz_1e21_V_per_m2": 10.4, "asymmetry": 0.86, "isotope": "67Zn", "quadrupole_coupling_size_MHz": 30.8, "highest_NQR_line_MHz": 8.33}, "Zn3": {"Vzz_1e21_V_per_m2": -5.25, "asymmetry": 0.64, "isotope": "67Zn", "quadrupole_coupling_size_MHz": 15.5, "highest_NQR_line_MHz": 4.35}, "Zn4": {"Vzz_1e21_V_per_m2": -7.09, "asymmetry": 0.13, "isotope": "67Zn", "quadrupole_coupling_size_MHz": 20.9, "highest_NQR_line_MHz": 6.25}, "B1": {"Vzz_1e21_V_per_m2": 0.33, "asymmetry": 0.2, "isotope": "11B", "quadrupole_coupling_size_MHz": 0.32, "highest_NQR_line_MHz": 0.161}, "B2": {"Vzz_1e21_V_per_m2": 0.3, "asymmetry": 0.29, "isotope": "11B", "quadrupole_coupling_size_MHz": 0.296, "highest_NQR_line_MHz": 0.15}}}, "ground_state": {"method": "r²SCAN", "program": "dft", "energy_above_hull_meV_per_atom": 0, "magnetic_order": "none"}, "notes_on_the_results": {"notes": ["By Löwdin's projections in the DFT code, Ir1's d orbitals hold 8.08 electrons, and dxy + dx²−y² − (dxz + dyz)/2 − dz² is +0.22, with z along the axis of Vzz; Ir2's d orbitals hold 8.24 electrons, and dxy + dx²−y² − (dxz + dyz)/2 − dz² is +0.15, with z along the axis of Vzz; Ir3's d orbitals hold 8.27 electrons, and dxy + dx²−y² − (dxz + dyz)/2 − dz² is +0.14, with z along the axis of Vzz. These counts move charge from anions to cations, so they compare only between sites with like neighbours, and to about 0.03 electron. A positive imbalance makes Vzz more positive, but uneven p orbitals, which aren't counted, often outweigh it.", "The gradient at Ir1, Ir2, Ir3 and Ir4 is less sure than the known error says.", "At Zn1, Zn2, Zn3, Zn4, B1 and B2, a coarser mesh of k-points may change the gradient by up to a quarter, or by 0.04 × 10²¹ V/m² where it is small.", "Where the asymmetry is near 1, Vzz's sign and axis say little."]}, "run_times": {"this_property": ["r²SCAN single point with electric field gradients (30 atoms, 400 k-points): 4.8 min on 4 vCPUs (Intel Xeon).", "r²SCAN single point with electric field gradients on a coarser k-mesh as a check (30 atoms, 180 k-points): 69 s on 4 vCPUs (Intel Xeon).", "r²SCAN single point (30 atoms, 240 k-points): 65 s on 16 vCPUs (AMD EPYC).", "Together these used 41 vCPU-minutes."]}}